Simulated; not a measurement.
{"formula": "IO2", "space_group": "P2_1/c", "property": "effective masses", "method": {"name": "r²SCAN+rVV10 without spin–orbit coupling or phonons, as the bare bands' conductivity masses, averaged over each edge's carriers at 300 K", "program": "The DFT code and BoltzTraP2 26.3.1", "known_error": "In our tests against HSE06 with spin–orbit coupling, r²SCAN's mean masses were 8% off for the electrons of 12 semiconductors and 13% off for the holes of nine, which were mostly too light."}, "notes": ["The layers lie in the bc plane.", "A carrier's mass is the harmonic mean over directions.", "The distance to the next band is the least at one k-point, among the states within 0.1 eV of the edge.", "Coordinates of k are in the reciprocal axes of the conventional cell.", "The remaining notes are on the crystal's structure and ground state.", "The gap in r²SCAN+rVV10 is typically 20 to 30% too narrow, by our tests."], "values": {"electron_mass_mₑ": 1.1, "electron_masses_by_direction_mₑ": {"at 8° from [10−1]": 0.66, "along b": 1.3, "at 3° from [101]": 1.7}, "electron_mass_within_layers_mₑ": 1.1, "electron_density_of_states_mass_mₑ": 1.8, "effective_density_of_conduction_states_at_300_K_per_cm3": 6.1e+19, "conduction_bottom_at": "near k = (0, 0.4, 0)", "distance_to_the_next_conduction_band_eV": 0.0, "hole_mass_mₑ": 1.1, "hole_masses_by_direction_mₑ": {"at 12° from c": 0.8, "along b": 1.2, "at 12° from the normal to the bc plane": 1.3}, "hole_mass_within_layers_mₑ": 0.97, "hole_density_of_states_mass_mₑ": 1.0, "effective_density_of_valence_states_at_300_K_per_cm3": 2.6e+19, "valence_top_at": "zone-boundary point k = (0.5, 0, 0)", "distance_to_the_next_valence_band_eV": 0.53}, "structure": {"cell": {"a": 7.663, "b": 6.682, "c": 8.267, "beta": 116.2}, "sites": [["I", "4e", 0.1381, 0.1305, 0.3106], ["I", "4e", 0.3234, 0.7433, 0.1398], ["O", "4e", 0.0588, 0.7428, 0.5067], ["O", "4e", 0.3098, 0.0516, 0.2097], ["O", "4e", 0.3148, 0.0482, 0.5528], ["O", "4e", 0.3199, 0.6492, 0.3415]], "relaxed_in": "r²SCAN+rVV10", "starting_structure": "a measured one from the Crystallography Open Database"}, "ground_state": {"method": "r²SCAN+rVV10", "program": "dft", "energy_above_hull_meV_per_atom": 13, "magnetic_order": "none"}, "run_times": {"this_property": ["r²SCAN+rVV10 single point with band energies, 6 runs (24 atoms, 30 k-points): from 14 s (bands at 48 k-points) to 38 s (bands at 285 k-points) on 16 vCPUs (AMD EPYC), summing to 2.9 min.", "r²SCAN+rVV10 single point with band energies (24 atoms, 30 k-points, bands at 1 k-point): 20 s on 4 vCPUs (AMD EPYC).", "BoltzTraP2, band interpolation and Boltzmann transport (24 atoms, 4 bands, 613 irreducible k-points): 20 s on 4 vCPUs (AMD EPYC).", "Together these used 49 vCPU-minutes."]}}